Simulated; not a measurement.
{"series": "Ions by the loss of Cl from ZrClX3, in the gas", "what_changes": "the ligand X", "about": "These values are gathered from the members' own records, and the series may have further members that aren't given here. A pair of members is compared in the methods that have both. The methods disagree on it if two put it in opposite orders, each by more than any stated margin, and it's otherwise too close to tell if one is within that margin. Signs are counted likewise. A percentage is null where the mean size is within the margin. Agreement between methods doesn't show that they're right.", "quantities": [{"quantity": "the threshold at 0 K of dissociative attachment, with the electron on what is lost, in eV", "methods_and_checks": ["A threshold is the least energy that an electron has to bring for the parts at rest, with no barrier or resonance calculated, and a negative one means that the step gives out energy. Single points in PySCF, in a triple-zeta basis with diffuse functions (quadruple zeta for CCSD(T)), on ωB97X-D3(BJ) structures, with a shared spin–orbit shift and, unless the value is vertical, zero-point energy. A member may never have been made. Each ion has the lowest form that any start reached. Other isomers weren't searched for, and may lie lower. Thresholds of attachment aren't checked against measurements."], "members": [{"member": "e⁻ + ZrH3Cl → ZrH3 + Cl⁻ (X = H)", "ωB97M-V": 1.69, "PBE0-D3(BJ)": 1.71, "r²SCAN-D4": 1.73, "B2GP-PLYP-D3(BJ)": 1.8, "CCSD(T)": 1.77}, {"member": "e⁻ + ZrF3Cl → ZrF3 + Cl⁻ (X = F)", "ωB97M-V": 1.5, "PBE0-D3(BJ)": 1.52, "r²SCAN-D4": 1.55, "B2GP-PLYP-D3(BJ)": 1.59, "CCSD(T)": 1.56}, {"member": "e⁻ + ZrClBr3 → ZrBr3 + Cl⁻ (X = Br)", "ωB97M-V": 1.24, "PBE0-D3(BJ)": 1.33, "r²SCAN-D4": 1.36, "B2GP-PLYP-D3(BJ)": 1.44, "CCSD(T)": 1.35}, {"member": "e⁻ + ZrCl(NH2)3 → Zr(NH2)3 + Cl⁻ (X = NH2, amido)", "ωB97M-V": 1.67, "PBE0-D3(BJ)": 1.65, "r²SCAN-D4": 1.64, "B2GP-PLYP-D3(BJ)": 1.76, "CCSD(T)": 1.69}, {"member": "e⁻ + ZrCl(OH)3 → Zr(OH)3 + Cl⁻ (X = OH, hydroxo)", "ωB97M-V": 1.57, "PBE0-D3(BJ)": 1.57, "r²SCAN-D4": 1.57, "B2GP-PLYP-D3(BJ)": 1.65, "CCSD(T)": 1.6}, {"member": "e⁻ + ZrCl(OMe)3 → Zr(OMe)3 + Cl⁻ (X = OMe, methoxo)", "ωB97M-V": 1.61, "PBE0-D3(BJ)": 1.61, "r²SCAN-D4": 1.6, "B2GP-PLYP-D3(BJ)": 1.71}], "agreement": {"margin": 0.05, "all methods": {"on_each_member's_sign": {"agree": 6, "disagree": 0}, "on_each_pair's_order": {"agree": 10, "disagree": 0, "too_close_to_tell": 5}}, "PBE0-D3(BJ) against ωB97M-V": {"on_each_member's_sign": {"agree": 6, "disagree": 0}, "on_each_pair's_order": {"agree": 11, "disagree": 0, "too_close_to_tell": 4}, "mean_difference": 0.0183, "mean_absolute_difference_as_percent_of_the_mean_size": 1.6, "mean_absolute_difference_in_changes_between_members_as_percent_of_their_mean_size": 22.5}, "r²SCAN-D4 against ωB97M-V": {"on_each_member's_sign": {"agree": 6, "disagree": 0}, "on_each_pair's_order": {"agree": 10, "disagree": 0, "too_close_to_tell": 5}, "mean_difference": 0.0283, "mean_absolute_difference_as_percent_of_the_mean_size": 2.7, "mean_absolute_difference_in_changes_between_members_as_percent_of_their_mean_size": 34.6}, "B2GP-PLYP-D3(BJ) against ωB97M-V": {"on_each_member's_sign": {"agree": 6, "disagree": 0}, "on_each_pair's_order": {"agree": 12, "disagree": 0, "too_close_to_tell": 3}, "mean_difference": 0.112, "mean_absolute_difference_as_percent_of_the_mean_size": 7.2, "mean_absolute_difference_in_changes_between_members_as_percent_of_their_mean_size": 23.9}, "CCSD(T) against ωB97M-V": {"on_each_member's_sign": {"agree": 5, "disagree": 0}, "on_each_pair's_order": {"agree": 8, "disagree": 0, "too_close_to_tell": 2}, "mean_difference": 0.06, "mean_absolute_difference_as_percent_of_the_mean_size": 3.9, "mean_absolute_difference_in_changes_between_members_as_percent_of_their_mean_size": 21.5}}}, {"quantity": "the threshold at 0 K of dissociative ionisation, in eV", "methods_and_checks": ["A threshold is the least energy that an electron has to bring for the parts at rest, with no barrier or resonance calculated, and a negative one means that the step gives out energy. Single points in PySCF, in a triple-zeta basis with diffuse functions (quadruple zeta for CCSD(T)), on ωB97X-D3(BJ) structures, with a shared spin–orbit shift and, unless the value is vertical, zero-point energy. A member may never have been made. Each ion has the lowest form that any start reached. Other isomers weren't searched for, and may lie lower. The check that follows covers only the members that are marked as within it. On 16 measured thresholds of dissociative ionisation (of halomethanes, three hydrides and three carbonyls), ωB97M-V is off by a mean of 0.25 eV (2.1%), which passes the limit of 3% that was set beforehand, as do its trends."], "members": [{"member": "e⁻ + ZrH3Cl → ZrH3⁺ + Cl + 2 e⁻ (X = H)", "ωB97M-V": 12.68, "PBE0-D3(BJ)": 12.69, "r²SCAN-D4": 12.81, "B2GP-PLYP-D3(BJ)": 12.75, "CCSD(T)": 12.72}, {"member": "e⁻ + ZrF3Cl → ZrF3⁺ + Cl + 2 e⁻ (X = F)", "ωB97M-V": 12.97, "PBE0-D3(BJ)": 12.96, "r²SCAN-D4": 12.97, "B2GP-PLYP-D3(BJ)": 13.03, "CCSD(T)": 13.02}, {"member": "e⁻ + ZrClBr3 → ZrBr3⁺ + Cl + 2 e⁻ (X = Br)", "ωB97M-V": 12.58, "PBE0-D3(BJ)": 12.47, "r²SCAN-D4": 12.52, "B2GP-PLYP-D3(BJ)": 12.53, "CCSD(T)": 12.57}, {"member": "e⁻ + ZrCl(NH2)3 → Zr(NH2)3⁺ + Cl + 2 e⁻ (X = NH2, amido)", "ωB97M-V": 10.98, "PBE0-D3(BJ)": 10.89, "r²SCAN-D4": 10.95, "B2GP-PLYP-D3(BJ)": 11.01, "CCSD(T)": 11.03}, {"member": "e⁻ + ZrCl(OH)3 → Zr(OH)3⁺ + Cl + 2 e⁻ (X = OH, hydroxo)", "ωB97M-V": 11.48, "PBE0-D3(BJ)": 11.42, "r²SCAN-D4": 11.48, "B2GP-PLYP-D3(BJ)": 11.51, "CCSD(T)": 11.52}, {"member": "e⁻ + ZrCl(OMe)3 → Zr(OMe)3⁺ + Cl + 2 e⁻ (X = OMe, methoxo)", "ωB97M-V": 11.07, "PBE0-D3(BJ)": 11.0, "r²SCAN-D4": 11.03, "B2GP-PLYP-D3(BJ)": 11.04}], "agreement": {"margin": 0.05, "all methods": {"on_each_member's_sign": {"agree": 6, "disagree": 0}, "on_each_pair's_order": {"agree": 14, "disagree": 0, "too_close_to_tell": 1}}, "PBE0-D3(BJ) against ωB97M-V": {"on_each_member's_sign": {"agree": 6, "disagree": 0}, "on_each_pair's_order": {"agree": 15, "disagree": 0}, "mean_difference": -0.055, "mean_absolute_difference_as_percent_of_the_mean_size": 0.5, "mean_absolute_difference_in_changes_between_members_as_percent_of_their_mean_size": 5.4}, "r²SCAN-D4 against ωB97M-V": {"on_each_member's_sign": {"agree": 6, "disagree": 0}, "on_each_pair's_order": {"agree": 15, "disagree": 0}, "mean_difference": 0.0, "mean_absolute_difference_as_percent_of_the_mean_size": 0.4, "mean_absolute_difference_in_changes_between_members_as_percent_of_their_mean_size": 6.9}, "B2GP-PLYP-D3(BJ) against ωB97M-V": {"on_each_member's_sign": {"agree": 6, "disagree": 0}, "on_each_pair's_order": {"agree": 14, "disagree": 0, "too_close_to_tell": 1}, "mean_difference": 0.0183, "mean_absolute_difference_as_percent_of_the_mean_size": 0.4, "mean_absolute_difference_in_changes_between_members_as_percent_of_their_mean_size": 5.5}, "CCSD(T) against ωB97M-V": {"on_each_member's_sign": {"agree": 5, "disagree": 0}, "on_each_pair's_order": {"agree": 10, "disagree": 0}, "mean_difference": 0.034, "mean_absolute_difference_as_percent_of_the_mean_size": 0.3, "mean_absolute_difference_in_changes_between_members_as_percent_of_their_mean_size": 2.5}}}, {"quantity": "the threshold at 0 K of dissociative attachment, with the electron on what remains, in eV", "methods_and_checks": ["A threshold is the least energy that an electron has to bring for the parts at rest, with no barrier or resonance calculated, and a negative one means that the step gives out energy. Single points in PySCF, in a triple-zeta basis with diffuse functions (quadruple zeta for CCSD(T)), on ωB97X-D3(BJ) structures, with a shared spin–orbit shift and, unless the value is vertical, zero-point energy. A member may never have been made. Each ion has the lowest form that any start reached. Other isomers weren't searched for, and may lie lower. Thresholds of attachment aren't checked against measurements."], "members": [{"member": "e⁻ + ZrH3Cl → ZrH3⁻ + Cl (X = H)", "note": "The singlet of ZrH3⁻ lies too close to its triplet to be sure of its spin.", "ωB97M-V": 4.55, "PBE0-D3(BJ)": 4.45, "r²SCAN-D4": 4.47, "B2GP-PLYP-D3(BJ)": 4.68, "CCSD(T)": 4.58}, {"member": "e⁻ + ZrF3Cl → ZrF3⁻ + Cl (X = F)", "ωB97M-V": 4.08, "PBE0-D3(BJ)": 4.14, "r²SCAN-D4": 4.29, "B2GP-PLYP-D3(BJ)": 4.08, "CCSD(T)": 3.96}, {"member": "e⁻ + ZrClBr3 → ZrBr3⁻ + Cl (X = Br)", "note": "The singlet of ZrBr3⁻ lies too close to its triplet to be sure of its spin.", "ωB97M-V": 3.27, "PBE0-D3(BJ)": 3.33, "r²SCAN-D4": 3.45, "B2GP-PLYP-D3(BJ)": 3.53, "CCSD(T)": 3.39}, {"member": "e⁻ + ZrCl(NH2)3 → Zr(NH2)3⁻ + Cl (X = NH2, amido)", "ωB97M-V": 5.17, "PBE0-D3(BJ)": 5.14, "r²SCAN-D4": 5.22, "B2GP-PLYP-D3(BJ)": 5.07, "CCSD(T)": 4.91}, {"member": "e⁻ + ZrCl(OH)3 → Zr(OH)3⁻ + Cl (X = OH, hydroxo)", "ωB97M-V": 4.93, "PBE0-D3(BJ)": 4.88, "r²SCAN-D4": 4.97, "B2GP-PLYP-D3(BJ)": 4.88, "CCSD(T)": 4.75}, {"member": "e⁻ + ZrCl(OMe)3 → Zr(OMe)3⁻ + Cl (X = OMe, methoxo)", "ωB97M-V": 4.94, "PBE0-D3(BJ)": 4.92, "r²SCAN-D4": 5.0, "B2GP-PLYP-D3(BJ)": 4.92}], "agreement": {"margin": 0.05, "all methods": {"on_each_member's_sign": {"agree": 6, "disagree": 0}, "on_each_pair's_order": {"agree": 14, "disagree": 0, "too_close_to_tell": 1}}, "PBE0-D3(BJ) against ωB97M-V": {"on_each_member's_sign": {"agree": 6, "disagree": 0}, "on_each_pair's_order": {"agree": 14, "disagree": 0, "too_close_to_tell": 1}, "mean_difference": -0.0133, "mean_absolute_difference_as_percent_of_the_mean_size": 1.2, "mean_absolute_difference_in_changes_between_members_as_percent_of_their_mean_size": 9.1}, "r²SCAN-D4 against ωB97M-V": {"on_each_member's_sign": {"agree": 6, "disagree": 0}, "on_each_pair's_order": {"agree": 14, "disagree": 0, "too_close_to_tell": 1}, "mean_difference": 0.0767, "mean_absolute_difference_as_percent_of_the_mean_size": 2.3, "mean_absolute_difference_in_changes_between_members_as_percent_of_their_mean_size": 15.1}, "B2GP-PLYP-D3(BJ) against ωB97M-V": {"on_each_member's_sign": {"agree": 6, "disagree": 0}, "on_each_pair's_order": {"agree": 14, "disagree": 0, "too_close_to_tell": 1}, "mean_difference": 0.0367, "mean_absolute_difference_as_percent_of_the_mean_size": 2.1, "mean_absolute_difference_in_changes_between_members_as_percent_of_their_mean_size": 18.9}, "CCSD(T) against ωB97M-V": {"on_each_member's_sign": {"agree": 5, "disagree": 0}, "on_each_pair's_order": {"agree": 10, "disagree": 0}, "mean_difference": -0.082, "mean_absolute_difference_as_percent_of_the_mean_size": 3.2, "mean_absolute_difference_in_changes_between_members_as_percent_of_their_mean_size": 20.9}}}]}